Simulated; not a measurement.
{"formula": "NiTi3V2(PO4)6", "space_group": "R3", "property": "orbital make-up of the electronic states", "method": {"name": "r²SCAN+U (U = 2.4 eV on Ni, 1.4 eV on Ti and 1 eV on V), with Löwdin's projections of the states", "program": "our DFT code", "known_error": "In our tests on eleven compounds of Cr to Ni, VASP's U, which acts on other orbitals than our DFT code's, gave the d states 1 to 9 points more of the valence edge, in one made the lowest empty state another band's, and moved the d states' centre up by up to 0.4 eV and the anion's p down by up to 0.6 in the five where those were compared, while another choice of orbitals often changes a share by 10 to 60% of itself."}, "notes": ["Our DFT code projects the states on free atoms' orbitals, made orthogonal by Löwdin's method, and our own script averages over energy, so counts and shares are approximate.", "A shell's centre is the mean energy of the middle 80% of its filled states, over all its element's atoms, and its marks are the means around their 10% and 90% points. Its count includes its share of the bonds, so a formally empty shell has one too.", "What a shell has below the lowest energy that is counted, as in the 2s bands of N, O and F, is left out, so its count can be short.", "Energies are from the valence-band top, and states are counted down to −12 eV. A shell may have gaps between its marks, so its centre is a mean and needn't be a level. Weight in a distant band can pull a mark far out, and the centre too.", "The U lowers the filled states of the shell that it acts on and raises the empty ones, so these figures depend on its size.", "The shares of the highest filled and the lowest empty state are means over any states that are degenerate with them. Those within 0.3 eV can differ, since a flatter band nearby can outweigh that state.", "The rest of the states lies in shells that aren't named, such as most elements' outer s, or in no orbital, as between the atoms. Most metals' empty p shells aren't projected on, so their neighbours' counts and shares take in part of that weight.", "The remaining notes are on the crystal's structure and ground state.", "In our tests on oxides, the gap in r²SCAN with a U missed measured ones by 0.5 eV on average, and was about as often too wide as too narrow.", "r²SCAN+U can choose the wrong magnetic order, or give one to a crystal that really has none."], "caution": "The crystal's structure or ground state is in some doubt; see the notes after the results.", "structure": {"cell": {"a": 8.565, "c": 20.625}, "sites": [["Ni", "3a", 0, 0, -0.0009], ["Ti", "3a", 0, 0, 0.2132], ["Ti", "3a", 0, 0, 0.5037], ["Ti", "3a", 0, 0, 0.7162], ["V", "3a", 0, 0, 0.36], ["V", "3a", 0, 0, 0.8589], ["P", "9b", 0.0405, 0.3741, 0.7728], ["P", "9b", 0.0399, 0.6681, 0.2755], ["O", "9b", 0.0018, 0.8097, 0.6698], ["O", "9b", 0.0044, 0.1906, 0.1674], ["O", "9b", 0.0036, 0.2043, 0.0449], ["O", "9b", 0.0184, 0.8365, 0.2824], ["O", "9b", 0.0224, 0.1851, 0.7823], ["O", "9b", 0.159, 0.6908, 0.2166], ["O", "9b", 0.1635, 0.4888, 0.1049], ["O", "9b", 0.1664, 0.6924, 0.5976]], "relaxed_in": "r²SCAN+U (U = 2.4 eV on Ni, 1.4 eV on Ti and 1 eV on V)", "starting_structure": "a calculated one from the Alexandria database"}, "values": {"filled_shells": {"Ni 3d": {"electrons_per_atom": 8.2, "centre_eV": -3.47, "lower_mark_eV": -6.5, "upper_mark_eV": -1.9}, "Ti 3d": {"electrons_per_atom": 1.9, "centre_eV": -6.16, "lower_mark_eV": -9.5, "upper_mark_eV": -3.2}, "V 3d": {"electrons_per_atom": 3.4, "centre_eV": -0.84, "lower_mark_eV": -5.7, "upper_mark_eV": 0.0}, "P 3p": {"electrons_per_atom": 1.0, "centre_eV": -7.44, "lower_mark_eV": -8.7, "upper_mark_eV": -4.4}, "O 2p": {"electrons_per_atom": 5.0, "centre_eV": -5.22, "lower_mark_eV": -8.8, "upper_mark_eV": -2.7}}, "shares_within_0.3_eV_of_the_valence_band_top_percent": {"V 3d": 87, "O 2p": 8, "Ti 3d": 3, "the rest": 2}, "shares_within_0.3_eV_of_the_conduction_band_bottom_percent": {"Ti 3d": 82, "O 2p": 10, "V 3d": 2, "P 3p": 2, "the rest": 4}, "shares_of_the_highest_filled_state_percent": {"V 3d": 88, "O 2p": 10, "Ti 3d": 1, "the rest": 1}, "shares_of_the_lowest_empty_state_percent": {"Ti 3d": 80, "O 2p": 7, "V 3d": 6, "P 3p": 1, "the rest": 5}, "other_spins_edge_below_the_valence_band_top_eV": 1.85, "other_spins_edge_above_the_conduction_band_bottom_eV": 0.13, "top_and_bottom_have_opposite_spins": false}, "ground_state": {"method": "r²SCAN+U", "program": "our DFT code", "energy_above_hull_meV_per_atom": 28, "magnetic_order": "ferromagnetic", "kind_of_order_is_decided_in_this_method": false}, "notes_on_the_results": {"notes": ["The remaining notes are on the crystal's structure and ground state.", "The lowest calculated mixture of competing phases rests on the fitted energy of Ni, with which that metal's compounds are usually off by 0.1 eV for each of its atoms, and seldom by over 0.3. Alloys and other metal-rich compounds of Ni are left out in r²SCAN+U, and one of them might lower the mixture.", "The magnetic order is undecided, since the lowest states are too close to rank with confidence."]}, "run_times": {"this_property": ["Our DFT code, r²SCAN+U single point with density of states (36 atoms, 5×5×5 k-mesh, 8×8×8 k-mesh for the density of states, spin-polarised): 4.0 min on 16 vCPUs (AMD EPYC)."]}}